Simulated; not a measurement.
{"series": "Crystals in I4/mmm with 2 Os, 2 Si and 1 X in the primitive cell: Hall coefficients", "what_changes": "the element X, and at times its site or the structure's type", "about": "These values are gathered from the members' own records, and the series may have further members that aren't given here. A pair of members is compared in the methods that have both. The methods disagree on it if two put it in opposite orders, each by more than any stated margin, and it's otherwise too close to tell if one is within that margin. Signs are counted likewise. A percentage is null where the mean size is within the margin. Agreement between methods doesn't show that they're right.", "quantities": [{"quantity": "the mean weak-field Hall coefficient at 295 K, for equal mean free paths, in 1e-10 m³/C", "methods_and_checks": ["Plane-wave PAW DFT, on perfect crystals at zero pressure, some of which may really be disordered, or stable only at another pressure or temperature. The main method is r²SCAN. Every method takes the main one's 0 K lattice. The transport is semiclassical, and the scattering isn't calculated: all states are assumed to have equal paths. The mean is a third of the Hall tensor's trace, and is negative for electrons. Our Hall coefficients missed their lab check, which was fixed beforehand for equal paths. In 15 nonmagnetic compounds at room temperature, two of them silicides and none an aluminide, the main method's differed from the measured ones by a median 59%, with one sign wrong, and 5 of 14 elements' signs were wrong too. For equal times the compounds' differed by 57%, with no sign wrong. With the phonons' own scattering they differed by 39%, with no sign wrong, in the 14 that gave a value. Most of the measurements are of films or were read off figures, and three doubtful ones were left out. Other studies of three of our worst misses, which we looked for only afterwards, differ from those used by up to tenfold and lie nearer to ours, so these figures may overstate our errors up to twofold."], "members": [{"member": "LaOs2Si2 (I4/mmm)", "note": "In r²SCAN its ρλ differs 2.3-fold between directions, so a polycrystal's Hall coefficient can lie far from this mean.", "r²SCAN": 3.43, "PBEsol": 3.22, "LAK": 3.19, "HSE06": 2.43, "r²SCAN with spin–orbit coupling": 3.0}, {"member": "LuOs2Si2 (I4/mmm)", "r²SCAN": 1.99, "PBEsol": 1.84, "LAK": 1.98, "HSE06": 2.1, "r²SCAN with spin–orbit coupling": 1.68}], "agreement": {"margin": 0.05, "all methods": {"on_each_member's_sign": {"agree": 2, "disagree": 0}, "on_each_pair's_order": {"agree": 1, "disagree": 0}}, "PBEsol against r²SCAN": {"on_each_member's_sign": {"agree": 2, "disagree": 0}, "on_each_pair's_order": {"agree": 1, "disagree": 0}, "mean_difference": -0.18, "mean_absolute_difference_as_percent_of_the_mean_size": 6.6, "mean_absolute_difference_in_changes_between_members_as_percent_of_their_mean_size": 4.2}, "LAK against r²SCAN": {"on_each_member's_sign": {"agree": 2, "disagree": 0}, "on_each_pair's_order": {"agree": 1, "disagree": 0}, "mean_difference": -0.125, "mean_absolute_difference_as_percent_of_the_mean_size": 4.6, "mean_absolute_difference_in_changes_between_members_as_percent_of_their_mean_size": 16.0}, "HSE06 against r²SCAN": {"on_each_member's_sign": {"agree": 2, "disagree": 0}, "on_each_pair's_order": {"agree": 1, "disagree": 0}, "mean_difference": -0.445, "mean_absolute_difference_as_percent_of_the_mean_size": 20.5, "mean_absolute_difference_in_changes_between_members_as_percent_of_their_mean_size": 77.1}, "r²SCAN with spin–orbit coupling against r²SCAN": {"on_each_member's_sign": {"agree": 2, "disagree": 0}, "on_each_pair's_order": {"agree": 1, "disagree": 0}, "mean_difference": -0.37, "mean_absolute_difference_as_percent_of_the_mean_size": 13.7, "mean_absolute_difference_in_changes_between_members_as_percent_of_their_mean_size": 8.3}}}, {"quantity": "the mean weak-field Hall coefficient at 295 K, for equal relaxation times, in 1e-10 m³/C", "methods_and_checks": ["Plane-wave PAW DFT, on perfect crystals at zero pressure, some of which may really be disordered, or stable only at another pressure or temperature. The main method is r²SCAN. Every method takes the main one's 0 K lattice. The transport is semiclassical, and the scattering isn't calculated: all states are assumed to have equal times. The mean is a third of the Hall tensor's trace, and is negative for electrons. Our Hall coefficients missed their lab check, which was fixed beforehand for equal paths. In 15 nonmagnetic compounds at room temperature, two of them silicides and none an aluminide, the main method's differed from the measured ones by a median 59%, with one sign wrong, and 5 of 14 elements' signs were wrong too. For equal times the compounds' differed by 57%, with no sign wrong. With the phonons' own scattering they differed by 39%, with no sign wrong, in the 14 that gave a value. Most of the measurements are of films or were read off figures, and three doubtful ones were left out. Other studies of three of our worst misses, which we looked for only afterwards, differ from those used by up to tenfold and lie nearer to ours, so these figures may overstate our errors up to twofold."], "members": [{"member": "LaOs2Si2 (I4/mmm)", "note": "In r²SCAN its ρλ differs 2.3-fold between directions, so a polycrystal's Hall coefficient can lie far from this mean.", "r²SCAN": 4.09, "PBEsol": 4.22, "LAK": 4.01, "HSE06": 3.88, "r²SCAN with spin–orbit coupling": 4.16}, {"member": "LuOs2Si2 (I4/mmm)", "r²SCAN": 2.21, "PBEsol": 2.17, "LAK": 2.12, "HSE06": 1.83, "r²SCAN with spin–orbit coupling": 1.35}], "agreement": {"margin": 0.05, "all methods": {"on_each_member's_sign": {"agree": 2, "disagree": 0}, "on_each_pair's_order": {"agree": 1, "disagree": 0}}, "PBEsol against r²SCAN": {"on_each_member's_sign": {"agree": 2, "disagree": 0}, "on_each_pair's_order": {"agree": 1, "disagree": 0}, "mean_difference": 0.045, "mean_absolute_difference_as_percent_of_the_mean_size": 2.7, "mean_absolute_difference_in_changes_between_members_as_percent_of_their_mean_size": 9.0}, "LAK against r²SCAN": {"on_each_member's_sign": {"agree": 2, "disagree": 0}, "on_each_pair's_order": {"agree": 1, "disagree": 0}, "mean_difference": -0.085, "mean_absolute_difference_as_percent_of_the_mean_size": 2.7, "mean_absolute_difference_in_changes_between_members_as_percent_of_their_mean_size": 0.5}, "HSE06 against r²SCAN": {"on_each_member's_sign": {"agree": 2, "disagree": 0}, "on_each_pair's_order": {"agree": 1, "disagree": 0}, "mean_difference": -0.295, "mean_absolute_difference_as_percent_of_the_mean_size": 9.4, "mean_absolute_difference_in_changes_between_members_as_percent_of_their_mean_size": 9.0}, "r²SCAN with spin–orbit coupling against r²SCAN": {"on_each_member's_sign": {"agree": 2, "disagree": 0}, "on_each_pair's_order": {"agree": 1, "disagree": 0}, "mean_difference": -0.395, "mean_absolute_difference_as_percent_of_the_mean_size": 14.8, "mean_absolute_difference_in_changes_between_members_as_percent_of_their_mean_size": 49.5}}}, {"quantity": "the transverse magnetoresistance at 295 K, in 10 T and for a path of 10 nm, in %", "methods_and_checks": ["Plane-wave PAW DFT, on perfect crystals at zero pressure, some of which may really be disordered, or stable only at another pressure or temperature. The main method is r²SCAN. Every method takes the main one's 0 K lattice. The transport is semiclassical, and the scattering isn't calculated: all states are assumed to have equal paths. It's a mean over three axes at right angles, and has no lab check."], "members": [{"member": "LaOs2Si2 (I4/mmm)", "r²SCAN": 0.74, "PBEsol": 1.0, "LAK": 0.7, "HSE06": 0.56, "r²SCAN with spin–orbit coupling": 0.45}, {"member": "LuOs2Si2 (I4/mmm)", "r²SCAN": 0.71, "PBEsol": 0.74, "LAK": 0.71, "HSE06": 0.73, "r²SCAN with spin–orbit coupling": 0.53}], "agreement": {"margin": 0.01, "all methods": {"on_each_member's_sign": {"agree": 2, "disagree": 0}, "on_each_pair's_order": {"agree": 0, "disagree": 1}}, "PBEsol against r²SCAN": {"on_each_member's_sign": {"agree": 2, "disagree": 0}, "on_each_pair's_order": {"agree": 1, "disagree": 0}, "mean_difference": 0.145, "mean_absolute_difference_as_percent_of_the_mean_size": 20.0, "mean_absolute_difference_in_changes_between_members_as_percent_of_their_mean_size": 766.7}, "LAK against r²SCAN": {"on_each_member's_sign": {"agree": 2, "disagree": 0}, "on_each_pair's_order": {"agree": 0, "disagree": 0, "too_close_to_tell": 1}, "mean_difference": -0.02, "mean_absolute_difference_as_percent_of_the_mean_size": 2.8, "mean_absolute_difference_in_changes_between_members_as_percent_of_their_mean_size": 133.3}, "HSE06 against r²SCAN": {"on_each_member's_sign": {"agree": 2, "disagree": 0}, "on_each_pair's_order": {"agree": 0, "disagree": 1}, "mean_difference": -0.08, "mean_absolute_difference_as_percent_of_the_mean_size": 13.8, "mean_absolute_difference_in_changes_between_members_as_percent_of_their_mean_size": 666.7}, "r²SCAN with spin–orbit coupling against r²SCAN": {"on_each_member's_sign": {"agree": 2, "disagree": 0}, "on_each_pair's_order": {"agree": 0, "disagree": 1}, "mean_difference": -0.235, "mean_absolute_difference_as_percent_of_the_mean_size": 32.4, "mean_absolute_difference_in_changes_between_members_as_percent_of_their_mean_size": 366.7}}}]}